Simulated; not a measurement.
{"what": "The passage of one Al atom through monolayer h-BN with a single B vacancy, at 2% biaxial tension.", "series": ["Metals through monolayer h-BN with a single B vacancy, at 2% biaxial tension (the metal changes)", "Al through monolayer h-BN with a single B vacancy, under biaxial tension (the strain changes)"], "method": "Plane-wave PAW DFT in our DFT code, with a smooth cutoff about 510 eV, Gaussian smearing of 0.01 eV, a dipole correction and a search for lower electronic states at each minimum and top. Structures, and every value that names no other method, are from r²SCAN+rVV10 on Γ alone, at its own lattice constant. The values of HSE06+rVV10, rev-vdW-DF2, RPBE are single points at those structures, and not their own minima or saddles. HSE06's rVV10 has our DFT code's own fitted damping. RPBE has no dispersion. The periodic cell is neutral, with one guest, and the sheet free-standing, with no substrate, metal film or field. Energies are static, with no zero-point or thermal terms, and with collinear spin and no spin–orbit coupling.", "search": "The learned potential PET-MAD-S 1.6 proposed the structures: it dropped the atom on up to ten spots of each face (or of one, where they're alike) and put it at 16 random places in the sheet, all within 2.3 Å of the defect's middle, and relaxed 1 way through, of which 1 had its minima relaxed in DFT. The minima and tops given here were then relaxed in r²SCAN+rVV10, with every atom free and the cell fixed, the tops by a climbing elastic band. The atom was also dropped into the widest channel in r²SCAN+rVV10 itself. The path is the lowest over all those hops, which may be joined through copies by symmetry. Hops that looked far lower than the highest weren't climbed. No path was tried on which the atom stays behind in place of one of the sheet's, so a lower route may exist.", "lab_check": "The barriers are unchecked, as we found no measured one for a metal's passage through a known opening. Against related measurements, mostly on supported sheets or bulk crystals, r²SCAN+rVV10 missed two of our marks. Taking a top under the free atom's energy plus 0.3 eV as passable, it gave 4 of 5 reported outcomes (3 of them inferred with DFT's help), but not the only one that was blocked, Au at bilayer silica. For K on graphene it gave a binding 46% (0.46 eV) stronger, and a height just over 7% lower, than those on graphite, against marks of 25% and 7%. It met our marks on 6 bond lengths in graphene's holes (1.2% off on average; 4 are EXAFS fits of N-doped carbon powders) and on adatoms' sites and magnetism (5 of 6 right, but not Co's site).", "known_errors": "The search can miss a lower path or minimum. A second one, with other random starts and twice the effort, moved 5 of 58 random cases' barriers by over 0.1 eV: one down by 0.4 eV (53%), and four up by 8 to 14%. Another learned potential led DFT to a barrier over 0.1 eV lower in 2 of 27 (by 4 to 5%), and to such a deeper minimum in 1 of 28 (by 7% of its binding). Cells about twice as large moved 10 barriers by 0.05 eV on average (1.5% of their mean, but 45% of the smallest), and their binding energies by up to 7%, though the cases that depend most on the k-mesh weren't among them. In 4 cases VASP, on the same structures, differed by up to 0.02 eV in the barrier (at most 8%) and up to 0.13 eV in the binding energy (29% of that one).", "definitions": "A minimum counts if the guest has pulled none of the sheet's atoms from its place and lies within 3.1 Å of the defect's axis, or else only where no other was found. A landing is the lowest such one that an atom dropped from that side relaxed into, which can lie within the sheet, or at which the proposed paths stopped at over 0.5 Å from the middle on that side, if the way from there has the same top. A barrier is the path's top over that landing, so it leaves out the energy to get away again afterwards. The binding energy is the free atom's and the empty sheet's, less that of the deepest minimum that counts, which needn't lie on the path. A height is over the sheet's middle plane, as that lies about the atom. The solid metal is fcc Al.", "doubts": ["Some of these results are doubtful; see the notes after them."], "empty_sheet": {"cell": "N36B35", "unstrained_lattice_constant_A": 2.499, "faces_are_alike": true, "widest_straight_channel_radius_to_the_nuclei_A": 1.67, "buckling_A": 0.0, "cell_moment_muB": {"r²SCAN+rVV10": 1.0, "HSE06+rVV10": 1.0, "rev-vdW-DF2": 1.0, "RPBE": 1.0}, "highest_filled_and_lowest_empty_level_from_the_upper_vacuum_eV": {"r²SCAN+rVV10": [-6.12, -4.8], "HSE06+rVV10": [-6.67, -4.45]}, "about": "This is the lowest form that was found from starts near the plain cut. One whose atoms have hopped to other sites could be lower.", "largest_move_as_the_opening_relaxed_A": 0.23}, "free_atom_moment_muB": {"r²SCAN+rVV10": 1.0, "HSE06+rVV10": 1.0, "rev-vdW-DF2": 1.0, "RPBE": 1.0}, "outcome": "In r²SCAN+rVV10 the opening holds the atom 11.1 eV more tightly than the perfect sheet does, so getting away costs more than passing.", "energies": {"barrier_from_above_eV": {"r²SCAN+rVV10": 0.0, "HSE06+rVV10": 0.0, "rev-vdW-DF2": 0.01, "RPBE": 0.01}, "binding_energy_eV": {"r²SCAN+rVV10": 11.44, "HSE06+rVV10": 11.75, "rev-vdW-DF2": 11.05, "RPBE": 10.2}, "top_over_the_free_atom_eV": {"r²SCAN+rVV10": -11.44, "HSE06+rVV10": -11.75, "rev-vdW-DF2": -11.04, "RPBE": -10.19}, "deepest_minimum_over_the_solid_metal_eV": {"r²SCAN+rVV10": -7.71}, "top_over_the_solid_metal_eV": {"r²SCAN+rVV10": -7.71}, "deepest_minimum_over_an_adatom_on_the_perfect_sheet_eV": {"r²SCAN+rVV10": -11.11, "HSE06+rVV10": -11.41, "rev-vdW-DF2": -10.7, "RPBE": -10.24}, "top_over_an_adatom_on_the_perfect_sheet_eV": {"r²SCAN+rVV10": -11.11, "HSE06+rVV10": -11.41, "rev-vdW-DF2": -10.7, "RPBE": -10.22}}, "agreement": {"barrier_from_above": "The 4 functionals span 0.01 eV, and agree on the sign.", "binding_energy": "The 4 functionals span 1.55 eV (14% of r²SCAN+rVV10's value), and agree on the sign.", "top_over_the_free_atom": "The 4 functionals span 1.56 eV (14% of r²SCAN+rVV10's value), and agree on the sign."}, "landing_from_above": {"height_A": 0.13, "nearest_neighbours_A": {"N": [1.71, 1.71, 1.71]}, "guest_hirshfeld_moment_muB": 0.0, "guest_bader_charge_e": 2.48, "largest_move_of_a_sheet_atom_A": 0.13, "cell_moment_muB": {"r²SCAN+rVV10": 0.0, "HSE06+rVV10": 0.0, "rev-vdW-DF2": 0.0, "RPBE": 0.0}, "highest_filled_and_lowest_empty_level_from_the_upper_vacuum_eV": {"r²SCAN+rVV10": [-6.03, -0.97], "HSE06+rVV10": [-6.57, -1.12]}}, "top_of_the_path": {"height_A": 0.0, "nearest_neighbours_A": {"N": [1.71, 1.71, 1.71]}, "guest_hirshfeld_moment_muB": 0.0, "guest_bader_charge_e": 2.48, "largest_move_of_a_sheet_atom_A": 0.08, "cell_moment_muB": {"r²SCAN+rVV10": 0.0, "HSE06+rVV10": 0.0, "rev-vdW-DF2": 0.0, "RPBE": 0.0}, "highest_filled_and_lowest_empty_level_from_the_upper_vacuum_eV": {"r²SCAN+rVV10": [-6.05, -0.97], "HSE06+rVV10": [-6.6, -1.13]}, "energy_of_bending_the_sheet_alone_eV": 0.47}, "path": {"about": "From above to below, in r²SCAN+rVV10. Energies count from the landing from above, and the images' include the smearing's entropy.", "steps": [{"minimum_eV": 0.0, "height_A": 0.13, "nearest_neighbours_A": {"N": [1.71, 1.71, 1.71]}}, {"hop": "climbed", "top_eV": 0.0, "images_height_A": [0.13, 0.12, 0.0, -0.12, -0.13], "images_eV": [0.0, 0.0, 0.0, 0.0, 0.0], "images_cell_moment_muB": [0, 0, 0, 0, 0]}, {"minimum_eV": 0.0, "height_A": -0.13, "nearest_neighbours_A": {"N": [1.71, 1.71, 1.71]}}], "crosses_this_far_from_the_axis_A": 0.0}, "structures": {"about": "Cartesian positions in Å, from r²SCAN+rVV10, of the guest and of 24 of the sheet's atoms about its way.", "cell": [[15.296, 0.0, 0.0], [-7.648, 13.247, 0.0], [0.0, 0.0, 14.0]], "empty": ["N 1.46 -0.86 0.00", "B -1.32 2.24 0.00", "N -0.01 1.70 0.00", "N -1.29 3.72 0.00", "B 1.28 -2.26 0.00", "N 2.58 -2.98 0.00", "B 2.58 0.01 0.00", "N 3.86 -0.75 0.00", "B 1.30 2.23 0.00", "N 2.56 1.48 0.00", "B 0.00 4.44 0.00", "N 1.28 3.71 0.00", "B 3.84 -2.22 0.00", "B 3.83 2.21 0.00", "N -3.85 -0.74 0.00", "B -3.83 -2.21 0.00", "N -2.57 -2.96 0.00", "B -2.58 0.03 0.00", "N -1.45 -0.84 0.00", "B -3.84 2.22 0.00", "N -2.57 1.49 0.00", "B 0.00 -4.44 0.00", "B -1.27 -2.25 0.00", "N 0.00 -2.97 0.00"], "landing_from_above": ["Al 0.00 0.00 0.20", "N 1.48 -0.86 0.13", "B -1.30 2.30 0.06", "N 0.00 1.71 0.13", "N -1.30 3.75 0.00", "B 1.34 -2.28 0.06", "N 2.60 -3.00 0.00", "B 2.65 -0.02 0.06", "N 3.90 -0.75 0.00", "B 1.30 2.30 0.06", "N 2.56 1.48 0.05", "B 0.00 4.46 -0.01", "N 1.30 3.75 0.00", "B 3.86 -2.23 -0.01", "B 3.83 2.21 0.01", "N -3.90 -0.75 0.00", "B -3.86 -2.23 -0.01", "N -2.60 -3.00 0.00", "B -2.65 -0.02 0.05", "N -1.48 -0.86 0.12", "B -3.83 2.21 0.01", "N -2.56 1.48 0.05", "B 0.00 -4.43 0.01", "B -1.34 -2.28 0.05", "N 0.00 -2.96 0.05"], "top_of_the_path": ["Al 0.00 0.00 0.01", "N 1.48 -0.86 0.00", "B -1.30 2.30 0.00", "N 0.00 1.71 0.00", "N -1.30 3.75 0.00", "B 1.34 -2.28 0.00", "N 2.60 -3.00 0.00", "B 2.65 -0.02 0.00", "N 3.90 -0.75 0.00", "B 1.30 2.30 0.00", "N 2.56 1.48 0.00", "B 0.00 4.46 0.00", "N 1.30 3.75 0.00", "B 3.86 -2.23 0.00", "B 3.83 2.21 0.00", "N -3.90 -0.75 0.00", "B -3.86 -2.23 0.00", "N -2.60 -3.00 0.00", "B -2.65 -0.02 0.00", "N -1.48 -0.86 0.00", "B -3.84 2.21 0.00", "N -2.56 1.48 0.00", "B 0.00 -4.43 0.00", "B -1.34 -2.28 0.00", "N 0.00 -2.96 0.00"]}, "notes_on_the_results": {"doubts": ["The program couldn't confirm that the top is a first-order saddle."]}, "run_times": ["relaxation with r²SCAN+rVV10 in our DFT code (2 atoms): 4 s on 8 vCPUs (AMD EPYC).", "starting structures, relaxed by the learned potential PET-MAD-S 1.6 (71 atoms): 70 s on 4 vCPUs (AMD EPYC).", "r²SCAN+rVV10 relaxations in our DFT code, with searches for lower electronic states, 17 runs (71 to 72 atoms): 60 to 482 s each on 16 vCPUs (AMD EPYC, Intel Xeon).", "a search for resting places and paths, by the learned potential PET-MAD-S 1.6 (72 atoms): 89 s on 8 vCPUs (AMD EPYC).", "r²SCAN+rVV10 climbing elastic band in our DFT code, with a search for lower electronic states at its top, 2 runs (72 atoms): 68 to 74 s each on 16 vCPUs (AMD EPYC).", "single points in our DFT code, with searches for lower electronic states, by r²SCAN+rVV10, rev-vdW-DF2, RPBE, 4 runs (1 to 72 atoms): 52 to 500 s each on 16 vCPUs (AMD EPYC).", "HSE06+rVV10 single point in our DFT code, started from r²SCAN+rVV10's, with searches for lower electronic states, 4 runs (1 to 72 atoms): 16 to 45 s each on one H200.", "single points in our DFT code, with searches for lower electronic states, by r²SCAN+rVV10 (71 atoms): 37 s on 16 vCPUs (AMD EPYC).", "r²SCAN+rVV10 relaxation of the solid metal in our DFT code (1 atoms): 8 s on 8 vCPUs (AMD EPYC)."]}